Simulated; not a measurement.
{"formula": "CdS", "space_group": "P6_3mc", "property": "electric field gradients and quadrupole couplings", "method": {"name": "r²SCAN+rVV10", "program": "dft", "known_error": "In our tests on 74 crystals, 83 quadrupole couplings of various elements lay typically 10% from the measured ones, and within 25% four times in five, though small ones can be far off."}, "notes": ["The gradients are for atoms at rest. Vzz is the tensor's principal value of largest size. A coupling is the size of eQVzz/h, for the isotope's tabulated quadrupole moment Q (Stone, IAEA, INDC(NDS)-0833, 2021).", "The remaining notes are on the crystal's structure and ground state.", "The gap in r²SCAN+rVV10 is typically 20 to 30% too narrow, by our tests."], "structure": {"cell": {"a": 4.146, "c": 6.731}, "sites": [["Cd", "2b", "1/3", "2/3", 0], ["S", "2b", "1/3", "2/3", 0.3773]], "relaxed_in": "r²SCAN+rVV10", "starting_structure": "a measured one from the Crystallography Open Database"}, "values": {"sites": {"Cd": {"Vzz_1e21_V_per_m2": 0.43, "asymmetry": 0.0}, "S": {"Vzz_1e21_V_per_m2": -0.066, "asymmetry": 0.0, "Vzz_axis": "along c (towards a neighbouring Cd)", "isotope": "33S", "quadrupole_coupling_size_MHz": 0.11, "highest_NQR_line_MHz": 0.055}}}, "ground_state": {"method": "r²SCAN+rVV10", "program": "dft", "energy_above_hull_meV_per_atom": 0, "magnetic_order": "none"}, "notes_on_the_results": {"notes": ["By Löwdin's projections, S's p orbital along the axis of Vzz holds 1.75 electrons, and the two across it 1.75 each on average. These counts move charge from anions to cations, so they compare only between sites with like neighbours, and to about 0.03 electron. So small an imbalance says little about the gradient."]}, "run_times": {"this_property": ["r²SCAN+rVV10 single point with electric field gradients (4 atoms, 486 k-points): 5 s on 4 vCPUs (AMD EPYC).", "r²SCAN+rVV10 single point (4 atoms, 486 k-points): 8 s on 4 vCPUs (AMD EPYC).", "Together these used 52 vCPU-seconds."]}}